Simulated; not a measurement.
{"material": "amorphous SiO₂/largely crystalline HfO₂ with an oxide layer of 50% Al and 50% Ca, at 3.6×10¹⁴ cations/cm²", "family": "thinner and thicker dipole layers between amorphous silica and largely crystalline hafnia", "design": {"dopant": "Al", "codopant": "Ca", "share": 50, "cations": 4}, "added_cations_1e14_per_cm2": {"Al": 1.81, "Ca": 1.81}, "method": "Learned potentials made this structure. NEP89 quenched the two films, and PET-MAD relaxed them, and then, with every mass set to 25 u, melted the middle of the stack at 5000 K, held it at 3200 K for 4.5 ps, cooled it to 1400 K in 9 ps and then to 100 K, and relaxed it. r²SCAN at 500 eV (PAW, Γ point, dipole correction) then relaxed it for up to 12 steps, towards 0.12 eV/Å. Atoms tagged 0 stayed where the potentials put them, and those tagged 2 moved as one body. The undoped stacks' and crystalline oxides' values were calculated beforehand in the DFT code, with the same PAW files. A threshold shift is the vacuum step of a blank, which is the same stack with a layer of HfO₂, less this stack's. The blank's layer has as many cations as this one. What HSE06 adds to the blank is taken from a blank with eight. No cell was tested for whether bonds still join the silica to the hafnia.", "check_against_measurements": "At this dose the method failed its check. With La, Al and Y, mean shifts from the blank were 0.165 V off, where predicting no shift gives 0.166, though the three came out in the measured order. From the stack with no layer, which wasn't the check's zero, they were 0.05 V off. The measured values were interpolated or scaled from other doses, and the other elements and quantities are unchecked at this one. Measured with Al alone, in other stacks: +40 mV for each 10¹⁴/cm² (Suarez-Segovia et al., IEEE Electron Device Letters), and +0.12 V for 0.56 nm of its oxide (Zheng et al., IEEE Transactions on Electron Devices, 2022). No measured shift was compared for Ca.", "limits": "There is no silicon channel, gate metal or fixed charge, and the layer was put at the interface by hand. The potentials have no explicit long-range electrostatics. PET-MAD's energies favour large dipoles more than r²SCAN's do, so it probably exaggerates differences between layers. The slab's free faces can set its gap. The melt's height is fixed by an assumed volume for each oxide, which the added thickness mostly repeats.", "note": "This is one small glass. Its step scatters from glass to glass by 0.6 to 1.2 V, depending on the layer, so only the mean of many is a prediction. A state's shares are as the DFT code divides it among the atoms, and another division would give other shares.", "zero_of_the_shifts": "The blank only adds HfO₂ to HfO₂, which should shift nothing, yet its vacuum step lies 0.21 ± 0.05 V from that of the stack with no layer, for an unknown cause. So the zero of these shifts is unsure by about that much, and those from the blank were mostly more negative than the measured ones.", "threshold_shift_of_all_cells_V": {"mean": -0.305, "standard_error": 0.076, "cells": 128, "mean_from_the_stack_with_no_layer": -0.091}, "r2SCAN": {"vacuum_step_hafnia_less_silica_eV": -1.81, "slab_gap_eV": 3.941, "highest_filled_state_shares": {"O": 0.94, "Si": 0.03, "Hf": 0.01, "Al": 0.0, "Ca": 0.02}, "lowest_empty_state_shares": {"O": 0.39, "Si": 0.0, "Hf": 0.61, "Al": 0.0, "Ca": 0.0}, "threshold_shift_V": 1.003, "largest_force_left_eV_per_angstrom": 0.107, "dopants": {"Al": {"effective_coordination_number": 3.91, "oxygen_bond_angstrom": 1.76, "share_of_its_oxygens_on_Si": 0.62, "share_of_its_oxygens_on_Hf": 0.5}, "Ca": {"effective_coordination_number": 3.87, "oxygen_bond_angstrom": 2.373, "share_of_its_oxygens_on_Si": 0.56, "share_of_its_oxygens_on_Hf": 0.67}}, "Si_O_Si_bridges": 43, "oxygens_on_one_Si": 10, "O_O_bonds": 0}, "HSE06_on_that_structure": {"vacuum_step_hafnia_less_silica_eV": -1.929, "slab_gap_eV": 5.016}, "structure_from_the_learned_potentials": {"cell_angstrom": [10.5, 10.5, 28.0], "elements": "O Si Si O O Si Si O O Si O O Si O O O O O Si O O O O O O O O O Si O O Si O O O Si Si O O O Si O O O Si O O Si O O Si Si Si O Si O O O O Si O O Si Si Si O Si Si O O O O Hf Hf O Hf Hf O O O Hf Hf O O O O O O O O O O Hf O O O Hf Hf Hf O O O O O O Hf O Hf O O O O O O O O O Hf Hf Hf O O O Hf O O O Hf O O Hf Hf Hf O O Hf O O Hf O O Hf O Hf O O O Al O Ca Al O Ca", "tags": "100010111110100100110000101010101110111100001000010111000110101000100110121112112212122212122221121221112221121211222221211111121211212222111122111111111", "positions_angstrom": [[10.336, 10.458, 10.34], [2.773, 7.508, 6.295], [5.548, 6.995, 7.099], [3.584, 1.217, 8.04], [2.662, 1.932, 10.549], [3.217, 6.475, 8.806], [10.342, 4.841, 10.772], [1.863, 2.634, 13.014], [4.177, 10.342, 10.125], [4.576, 9.907, 11.641], [7.724, 2.657, 9.301], [2.497, 7.604, 7.895], [6.183, 10.074, 15.797], [8.548, 8.969, 6.137], [0.393, 4.509, 6.874], [10.171, 8.547, 12.186], [6.854, 7.806, 7.611], [10.115, 5.268, 9.237], [3.854, 1.332, 9.632], [4.69, 8.314, 11.553], [9.142, 8.653, 8.708], [6.147, 5.694, 6.338], [2.276, 0.732, 5.908], [8.913, 0.657, 7.674], [1.056, 3.82, 10.811], [10.33, 0.14, 5.53], [0.647, 0.305, 12.987], [8.212, 4.478, 7.581], [10.118, 10.144, 11.97], [4.796, 1.503, 5.758], [9.062, 4.201, 11.532], [2.027, 4.667, 6.828], [3.216, 6.495, 10.433], [8.633, 0.075, 12.431], [5.157, 2.212, 10.022], [0.05, 9.358, 9.128], [6.208, 3.304, 9.538], [3.502, 10.446, 12.677], [6.016, 10.455, 12.101], [2.169, 7.722, 12.334], [6.69, 4.342, 7.038], [7.545, 0.778, 5.414], [4.416, 7.71, 6.143], [2.776, 3.269, 6.418], [7.368, 0.606, 11.601], [5.593, 3.934, 8.18], [2.401, 5.958, 5.86], [9.656, 5.201, 7.689], [9.346, 6.672, 7.078], [7.341, 2.186, 11.869], [8.824, 0.057, 6.142], [2.368, 3.226, 11.527], [0.787, 7.638, 11.478], [0.899, 8.186, 9.938], [1.202, 10.078, 6.235], [2.55, 5.073, 8.316], [4.798, 6.534, 8.46], [0.228, 6.145, 11.602], [3.617, 4.121, 11.856], [6.364, 1.635, 6.171], [6.532, 4.402, 10.675], [6.475, 1.238, 7.753], [7.534, 3.774, 11.793], [3.366, 1.736, 6.525], [7.773, 1.135, 8.736], [0.888, 9.844, 7.826], [3.632, 7.154, 11.895], [8.456, 7.984, 7.403], [6.737, 3.186, 5.926], [4.368, 6.541, 13.264], [7.568, 0.205, 10.022], [1.851, 8.677, 5.642], [6.226, 5.818, 17.163], [4.539, 2.178, 22.16], [9.704, 2.974, 14.809], [0.815, 2.948, 18.404], [1.248, 8.554, 18.374], [2.788, 1.03, 22.584], [6.742, 0.99, 15.32], [6.217, 2.104, 18.334], [2.786, 10.096, 21.057], [6.292, 10.094, 21.055], [2.65, 1.348, 14.962], [4.539, 3.431, 20.578], [2.628, 4.546, 15.218], [6.291, 8.722, 22.525], [9.789, 8.721, 22.536], [8.05, 8.683, 20.574], [6.018, 7.422, 18.319], [2.787, 6.283, 22.586], [6.281, 9.818, 19.044], [4.539, 0.707, 20.77], [9.786, 4.841, 21.061], [8.039, 5.959, 20.766], [6.29, 1.03, 22.583], [3.049, 7.392, 18.382], [9.83, 5.701, 17.154], [4.538, 7.429, 22.157], [2.835, 5.666, 17.054], [1.031, 8.683, 20.574], [8.041, 3.433, 20.577], [6.334, 4.652, 18.962], [8.274, 6.811, 17.643], [7.525, 9.561, 16.689], [1.038, 0.71, 20.768], [2.786, 4.842, 21.064], [4.538, 5.956, 20.771], [4.561, 3.183, 18.538], [7.866, 4.24, 16.795], [6.29, 3.471, 22.532], [7.043, 4.294, 13.234], [8.041, 0.71, 20.765], [5.817, 8.854, 14.787], [9.48, 2.001, 18.267], [1.038, 3.432, 20.581], [2.785, 8.722, 22.525], [6.289, 6.281, 22.584], [8.041, 2.177, 22.159], [6.289, 4.843, 21.06], [8.278, 4.42, 14.81], [4.54, 8.682, 20.574], [2.801, 9.934, 18.89], [4.385, 6.819, 16.217], [7.865, 8.645, 18.42], [6.558, 5.965, 15.16], [0.913, 6.832, 17.323], [9.578, 5.755, 15.183], [8.04, 7.429, 22.156], [9.781, 4.53, 18.91], [9.784, 3.469, 22.535], [2.695, 0.54, 16.812], [7.867, 3.133, 18.553], [1.035, 7.43, 22.158], [2.787, 4.604, 18.845], [9.786, 6.277, 22.586], [9.789, 10.091, 21.059], [9.789, 1.026, 22.586], [1.036, 5.958, 20.77], [4.56, 8.774, 18.438], [9.801, 9.292, 18.753], [2.91, 2.056, 18.21], [1.277, 3.063, 15.099], [2.789, 3.472, 22.536], [1.038, 2.176, 22.163], [1.469, 9.546, 16.692], [0.88, 4.246, 16.901], [0.943, 1.746, 16.686], [2.236, 0.875, 13.285], [4.66, 4.441, 17.002], [8.956, 0.932, 15.998], [5.277, 7.21, 14.695], [4.701, 10.113, 16.771], [4.527, 4.33, 13.786]]}, "structure_after_r2SCAN": {"cell_angstrom": [10.5, 10.5, 28.0], "elements": "O Si Si O O Si Si O O Si O O Si O O O O O Si O O O O O O O O O Si O O Si O O O Si Si O O O Si O O O Si O O Si O O Si Si Si O Si O O O O Si O O Si Si Si O Si Si O O O O Hf Hf O Hf Hf O O O Hf Hf O O O O O O O O O O Hf O O O Hf Hf Hf O O O O O O Hf O Hf O O O O O O O O O Hf Hf Hf O O O Hf O O O Hf O O Hf Hf Hf O O Hf O O Hf O O Hf O Hf O O O Al O Ca Al O Ca", "tags": "100010111110100100110000101010101110111100001000010111000110101000100110121112112212122212122221121221112221121211222221211111121211212222111122111111111", "positions_angstrom": [[10.35, 10.442, 10.357], [2.773, 7.508, 6.295], [5.548, 6.995, 7.099], [3.584, 1.217, 8.04], [2.58, 1.847, 10.482], [3.217, 6.475, 8.806], [10.268, 4.821, 10.771], [1.758, 2.547, 12.944], [4.195, 10.302, 10.123], [4.603, 9.901, 11.648], [7.705, 2.656, 9.298], [2.497, 7.604, 7.895], [5.922, 9.995, 15.642], [8.548, 8.969, 6.137], [0.393, 4.509, 6.874], [10.083, 8.467, 12.122], [6.854, 7.806, 7.611], [10.115, 5.268, 9.237], [3.834, 1.287, 9.627], [4.689, 8.303, 11.619], [9.142, 8.653, 8.708], [6.147, 5.694, 6.338], [2.276, 0.732, 5.908], [8.913, 0.657, 7.674], [0.815, 3.62, 10.787], [10.33, 0.14, 5.53], [0.658, 0.156, 13.012], [8.212, 4.478, 7.581], [10.108, 10.077, 11.966], [4.796, 1.503, 5.758], [8.92, 4.382, 11.579], [2.027, 4.667, 6.828], [3.19, 6.524, 10.425], [8.648, 0.072, 12.458], [5.122, 2.184, 10.031], [0.05, 9.358, 9.128], [6.171, 3.268, 9.518], [3.555, 10.514, 12.669], [6.05, 10.446, 12.082], [2.132, 7.811, 12.301], [6.69, 4.342, 7.038], [7.545, 0.778, 5.414], [4.416, 7.71, 6.143], [2.776, 3.269, 6.418], [7.396, 0.609, 11.596], [5.593, 3.934, 8.18], [2.401, 5.958, 5.86], [9.656, 5.201, 7.689], [9.346, 6.672, 7.078], [7.405, 2.191, 11.839], [8.824, 0.057, 6.142], [2.207, 3.13, 11.436], [0.767, 7.606, 11.443], [0.883, 8.163, 9.913], [1.202, 10.078, 6.235], [2.55, 5.073, 8.316], [4.798, 6.534, 8.46], [0.355, 6.067, 11.583], [3.413, 4.089, 11.725], [6.364, 1.635, 6.171], [6.446, 4.389, 10.637], [6.475, 1.238, 7.753], [7.429, 3.795, 11.77], [3.366, 1.736, 6.525], [7.773, 1.135, 8.736], [0.888, 9.844, 7.826], [3.573, 7.177, 11.879], [8.456, 7.984, 7.403], [6.737, 3.186, 5.926], [4.213, 6.448, 13.217], [7.603, 0.203, 10.024], [1.851, 8.677, 5.642], [6.009, 5.725, 17.073], [4.271, 2.022, 21.996], [9.487, 2.912, 14.662], [0.51, 2.784, 18.249], [0.98, 8.46, 18.203], [2.52, 0.874, 22.42], [6.5, 0.897, 15.143], [5.928, 1.991, 18.142], [2.518, 9.94, 20.893], [6.023, 9.938, 20.891], [2.564, 1.356, 14.928], [4.27, 3.275, 20.414], [2.36, 4.515, 15.103], [6.023, 8.565, 22.361], [9.521, 8.564, 22.372], [7.781, 8.527, 20.409], [5.8, 7.291, 18.273], [2.518, 6.126, 22.421], [6.01, 9.705, 18.873], [4.271, 0.55, 20.605], [9.518, 4.684, 20.897], [7.77, 5.803, 20.601], [6.021, 0.873, 22.419], [2.773, 7.291, 18.251], [9.593, 5.586, 17.05], [4.27, 7.273, 21.993], [2.603, 5.596, 16.944], [0.762, 8.527, 20.409], [7.773, 3.277, 20.412], [6.068, 4.506, 18.807], [8.048, 6.714, 17.529], [7.257, 9.451, 16.523], [0.769, 0.554, 20.604], [2.517, 4.686, 20.899], [4.269, 5.8, 20.606], [4.296, 3.091, 18.364], [7.646, 4.136, 16.666], [6.022, 3.315, 22.367], [6.789, 4.225, 13.178], [7.772, 0.554, 20.601], [5.574, 8.789, 14.615], [9.197, 1.844, 18.079], [0.769, 3.276, 20.417], [2.516, 8.566, 22.361], [6.02, 6.125, 22.42], [7.772, 2.021, 21.995], [6.02, 4.687, 20.896], [8.067, 4.374, 14.706], [4.271, 8.525, 20.409], [2.555, 9.818, 18.72], [4.218, 6.801, 16.174], [7.616, 8.556, 18.265], [6.386, 5.921, 15.086], [0.659, 6.724, 17.206], [9.38, 5.689, 15.085], [7.772, 7.273, 21.992], [9.503, 4.363, 18.764], [9.516, 3.313, 22.371], [2.448, 0.436, 16.719], [7.598, 2.972, 18.383], [0.767, 7.274, 21.994], [2.581, 4.526, 18.7], [9.517, 6.121, 22.422], [9.52, 9.935, 20.895], [9.52, 0.87, 22.422], [0.768, 5.801, 20.606], [4.318, 8.623, 18.249], [9.544, 9.21, 18.624], [2.62, 1.968, 18.09], [1.054, 2.992, 14.987], [2.52, 3.315, 22.372], [0.769, 2.02, 21.999], [1.208, 9.45, 16.532], [0.632, 4.117, 16.792], [0.686, 1.618, 16.514], [2.214, 0.827, 13.269], [4.418, 4.359, 16.827], [8.72, 0.78, 15.658], [5.107, 7.132, 14.622], [4.456, 10.016, 16.61], [4.261, 4.225, 13.687]]}, "run_times": ["melt and quench of 2 cells with the learned potential PET-MAD, 64 runs (153 atoms): 3,004 to 7,152 s each on 4 vCPUs (AMD EPYC).", "r²SCAN relaxation, 128 runs (153 atoms): 80 to 699 s each on 16 vCPUs (AMD EPYC, Intel Xeon).", "HSE06 single point, 4 runs (153 atoms): 375 to 753 s each on 16 vCPUs (AMD EPYC, Intel Xeon)."]}